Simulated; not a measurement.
{"material": "P6₃/mmc ScTe(10-10) on P4₂/mnm TaO₂(110)", "family": "joints between two conductors", "design": {"substrate": "TaO2", "film": "ScTe", "fit": 1}, "method": "One abrupt interface between two stoichiometric slabs in vacuum, at 0 K, with the film strained to the substrate. Indices are on the axes of each space group's standard setting. Each crystal was relaxed beforehand in r²SCAN+rVV10 in VASP. The learned potential PET-MAD ranked its faces and endings, and with D3 chose the arrangement, and but for magnetic metals and some other magnets set the film's thinning and inner displacements and each slab's far face, which DFT holds as they are. r²SCAN+rVV10 in our DFT code (PAW, 480 eV, dipole correction) relaxed up to 6 Å on each side of the interface, and the same atoms of each slab alone, for up to three pairs of endings. The values are those of the pair with the highest work of separation less the cost of its two cuts, which is the potential's less what the bare slabs gain in DFT.", "check_against_measurements": {"summary": "The works were compared with published values for 30 pairs. The 6 pairs of solid elements, whose values rest on estimated surface energies, were 0.27 J/m² off (root mean square), but the 24 of a metal on a carbide, nitride or boride, mostly measured as liquid drops and then raised by 28% (the median by which the solid metals' calculated surface energies exceed their liquids' measured surface tensions), were 1.3 J/m² too high on average, and their differences hardly beat predicting none (1.15 against 1.26 J/m²). The work functions of 41 faces, nearly all of elements, were 0.31 eV off, and 0.11 eV too low on average. Works between other compounds, and the distance, are unchecked. About a fifth of the library was added after this comparison: most of its magnets, ordered alloys and semimetals, every crystal of over 24 atoms, and those with Pr, Nd or a noble gas.", "properties": {"work of separation": {"bar": "missed, with an error in a change of 1.18 J/m², against a bar of 0.45 and 1.44 for predicting no change", "least_change_taken_as_resolved": "1.45 J/m²"}, "contact potential": {"bar": "missed, with an error in a change of 0.41 eV, against a bar of 0.30 and 0.82 for predicting no change", "least_change_taken_as_resolved": "0.45 eV"}}}, "warnings": ["Nothing tests how far the two crystals would react in time, or whether this interface could be grown. Other faces, endings or oxygen contents can give very different values."], "caution": "Some of these results are doubtful; see the notes after them.", "substrate": {"formula": "TaO2", "space_group": "P4_2/mnm", "lattice_lengths_A": [4.948, 4.948, 2.853], "face": "(110)", "cells_in_the_ending": 1, "outer_planes_before_relaxing": "O, Ta₂O₂ at 1.5 Å", "on_the_relaxed_bare_face": "each element's outermost atom lies at a depth of 0.0 Å for O and 1.2 Å for Ta", "bare_work_function_eV": 4.17}, "film": {"formula": "ScTe", "space_group": "P6_3/mmc", "lattice_lengths_A": [4.122, 4.122, 13.718], "face": "(10-10)", "cells_in_the_ending": 1, "outer_planes_before_relaxing": "Te, Sc₂ at 1.2 Å, Te₂ at 2.4 Å", "on_the_relaxed_bare_face": "each element's outermost atom lies at a depth of 0.0 Å for Te and 1.3 Å for Sc", "note": "The lattice lengths are the unstrained crystal's, and the bare levels the strained film's.", "bare_work_function_eV": 3.55}, "fit": "2 cells of ScTe(10-10) on 6 of TaO₂(110), with [1-210] along [001], in 119.8 Å² and 208 atoms; the film is strained by +3.8% and +2.0% in the plane and −2.5% along its normal", "values": {"work_of_separation_J_per_m2": 1.05, "shortest_distance_across_A": 1.97, "contact_potential_eV": -0.61}, "standard_errors": {}, "definitions": {"work_of_separation_J_per_m2": "The energy to part the interface into two relaxed slabs, with the film still strained.", "shortest_distance_across_A": "The shortest distance between an atom of the substrate and one of the film.", "contact_potential_eV": "The film's work function less the substrate's, on the bare faces that join."}, "search": ["the learned potential PET-MAD, with D3's dispersion, relaxed 32 placings, and has a work of separation of 1.09 J/m² for this one", "TaO₂ ends, before relaxing and in one cell of its face, in O, Ta₂O₂ at 1.5 Å", "ScTe ends, before relaxing and in one cell of its face, in Te, Sc₂ at 1.2 Å, Te₂ at 2.4 Å"], "other_endings": [], "bonding": "shortest distance across 1.97 Å (Sc–O, the film's atom first); contacts within 1.17 times their covalent radii and 0.7 Å of both atoms' shortest: Sc–O 6.7 per nm² at 1.97–2.26 Å, Te–Ta 1.7 per nm² at 2.84–2.85 Å", "structure": {"cell_A": [[8.56, 0.0, 0.0], [0.0, 13.995, 0.0], [0.0, 0.0, 43.2]], "symbols": "O Ta Ta O O O O Ta Ta O O O O Ta Ta O O O O Ta Ta O O O O Ta Ta O O O O Ta Ta O O O O Ta Ta O O O O Ta Ta O O O O Ta Ta O O O O Ta Ta O O O O Ta Ta O O O O Ta Ta O O O O Ta Ta O O O O Ta Ta O O O O Ta Ta O O O O Ta Ta O O O O Ta Ta O O O O Ta Ta O O O O Ta Ta O O O O Ta Ta O O O O Ta Ta O O O O Ta Ta O O O O Ta Ta O O O O Ta Ta O O O Te Sc Sc Te Te Sc Sc Te Sc Sc Te Te Te Sc Sc Te Sc Sc Te Te Te Sc Sc Te Sc Sc Te Te Te Sc Sc Te Te Sc Sc Te Te Sc Sc Te Sc Sc Te Te Te Sc Sc Te Sc Sc Te Te Te Sc Sc Te Sc Sc Te Te Te Sc Sc Te", "substrate_atoms": 144, "positions_from_the_learned_potential_A": [[0.01, 0.0, 7.08], [0.01, 3.49, 8.65], [1.43, 13.98, 8.33], [1.43, 2.08, 8.21], [1.43, 4.9, 8.19], [0.0, 13.99, 9.82], [8.56, 3.5, 10.49], [8.56, 13.99, 11.96], [1.43, 3.5, 12.04], [1.43, 5.49, 11.9], [1.42, 1.5, 11.9], [0.0, 3.5, 13.49], [0.0, 0.0, 13.98], [0.13, 3.5, 15.5], [1.48, 0.0, 15.45], [1.42, 1.97, 15.46], [1.43, 5.02, 15.51], [8.55, 0.05, 16.98], [0.02, 3.37, 17.48], [0.0, 13.99, 18.84], [1.39, 3.48, 19.12], [1.38, 5.41, 18.77], [1.39, 1.37, 19.48], [8.45, 3.77, 20.54], [0.01, 7.0, 7.08], [0.01, 10.49, 8.65], [1.43, 6.99, 8.33], [1.43, 9.08, 8.21], [1.43, 11.9, 8.19], [0.0, 6.99, 9.82], [8.56, 10.5, 10.49], [8.56, 7.0, 11.96], [1.43, 10.5, 12.04], [1.43, 12.49, 11.9], [1.42, 8.5, 11.9], [0.0, 10.5, 13.49], [0.0, 7.0, 13.98], [8.54, 10.5, 15.57], [1.55, 7.01, 15.46], [1.41, 8.99, 15.53], [1.39, 12.02, 15.48], [8.56, 6.97, 16.83], [0.01, 10.64, 17.61], [0.13, 7.02, 18.78], [1.56, 10.52, 19.12], [1.4, 12.62, 19.44], [1.39, 8.61, 18.75], [8.48, 10.3, 20.32], [2.86, 0.0, 7.08], [2.86, 3.49, 8.65], [4.29, 13.98, 8.33], [4.29, 2.08, 8.21], [4.29, 4.9, 8.19], [2.86, 13.99, 9.82], [2.85, 3.5, 10.49], [2.85, 13.99, 11.96], [4.28, 3.5, 12.04], [4.28, 5.49, 11.9], [4.28, 1.5, 11.9], [2.85, 3.5, 13.49], [2.85, 0.0, 13.98], [2.88, 3.49, 15.55], [4.26, 13.92, 15.47], [4.29, 1.92, 15.5], [4.27, 5.05, 15.54], [2.85, 13.95, 17.06], [2.85, 3.3, 17.56], [2.85, 0.0, 18.94], [4.13, 3.48, 19.14], [4.22, 5.42, 18.86], [4.28, 1.37, 19.47], [2.83, 3.84, 20.66], [2.86, 7.0, 7.08], [2.86, 10.49, 8.65], [4.29, 6.99, 8.33], [4.29, 9.08, 8.21], [4.29, 11.9, 8.19], [2.86, 6.99, 9.82], [2.85, 10.5, 10.49], [2.85, 7.0, 11.96], [4.28, 10.5, 12.04], [4.28, 12.49, 11.9], [4.28, 8.5, 11.9], [2.85, 10.5, 13.49], [2.85, 7.0, 13.98], [2.74, 10.51, 15.55], [4.27, 7.07, 15.5], [4.27, 9.13, 15.52], [4.28, 11.89, 15.46], [2.84, 7.03, 17.01], [2.85, 10.7, 17.55], [2.78, 7.01, 18.96], [4.29, 10.52, 19.11], [4.3, 12.63, 19.49], [4.27, 8.57, 18.86], [2.84, 10.17, 20.66], [5.71, 0.0, 7.08], [5.72, 3.49, 8.65], [7.14, 13.98, 8.33], [7.14, 2.08, 8.21], [7.14, 4.9, 8.19], [5.71, 13.99, 9.82], [5.71, 3.5, 10.49], [5.71, 13.99, 11.96], [7.14, 3.5, 12.04], [7.13, 5.49, 11.9], [7.13, 1.5, 11.9], [5.71, 3.5, 13.49], [5.71, 0.0, 13.98], [5.57, 3.49, 15.56], [7.12, 0.07, 15.42], [7.12, 2.12, 15.5], [7.12, 4.86, 15.53], [5.73, 13.99, 17.01], [5.65, 3.38, 17.64], [5.7, 0.01, 18.87], [7.24, 3.5, 18.95], [7.15, 5.66, 19.01], [7.13, 1.45, 19.25], [5.77, 3.71, 20.34], [5.71, 7.0, 7.08], [5.72, 10.49, 8.65], [7.14, 6.99, 8.33], [7.14, 9.08, 8.21], [7.14, 11.9, 8.19], [5.71, 6.99, 9.82], [5.71, 10.5, 10.49], [5.71, 7.0, 11.96], [7.14, 10.5, 12.04], [7.13, 12.49, 11.9], [7.13, 8.5, 11.9], [5.71, 10.5, 13.49], [5.71, 7.0, 13.98], [5.85, 10.5, 15.5], [7.04, 6.93, 15.45], [7.14, 8.94, 15.52], [7.13, 12.08, 15.5], [5.74, 6.97, 16.98], [5.63, 10.61, 17.48], [5.5, 6.98, 18.92], [7.01, 10.48, 18.94], [7.12, 12.54, 19.23], [7.1, 8.34, 18.99], [5.81, 10.23, 20.54], [2.92, 0.01, 36.12], [0.78, 1.65, 34.82], [0.78, 12.36, 34.83], [2.92, 10.39, 34.2], [2.92, 3.61, 34.2], [5.06, 5.04, 32.77], [5.06, 8.96, 32.77], [5.06, 13.99, 32.56], [2.92, 1.95, 31.71], [2.92, 12.05, 31.7], [2.92, 7.0, 31.95], [5.06, 10.5, 30.49], [5.06, 3.5, 30.49], [2.92, 5.21, 29.47], [2.92, 8.79, 29.47], [2.92, 0.0, 29.36], [0.79, 1.79, 28.24], [0.78, 12.21, 28.24], [0.78, 7.0, 28.34], [2.92, 10.44, 27.13], [2.93, 3.56, 27.13], [5.12, 5.24, 25.98], [5.12, 8.76, 25.99], [5.04, 0.01, 25.81], [2.88, 1.86, 24.94], [2.91, 12.14, 24.94], [2.92, 7.0, 24.8], [0.75, 10.6, 23.59], [0.73, 3.42, 23.62], [2.89, 4.94, 22.31], [2.95, 9.07, 22.3], [0.86, 7.03, 21.56], [7.2, 0.01, 36.12], [5.06, 1.65, 34.82], [5.06, 12.36, 34.83], [7.2, 10.39, 34.2], [7.2, 3.61, 34.2], [0.78, 5.04, 32.77], [0.78, 8.96, 32.77], [0.78, 13.99, 32.56], [7.2, 1.95, 31.71], [7.2, 12.05, 31.7], [7.2, 7.0, 31.95], [0.78, 10.5, 30.49], [0.78, 3.5, 30.49], [7.2, 5.21, 29.47], [7.2, 8.79, 29.47], [7.2, 0.0, 29.36], [5.07, 1.79, 28.24], [5.06, 12.21, 28.24], [5.06, 7.0, 28.34], [7.2, 10.47, 27.17], [7.2, 3.53, 27.17], [0.73, 5.23, 25.98], [0.73, 8.77, 25.98], [0.78, 13.99, 25.82], [7.2, 1.85, 24.97], [7.2, 12.15, 24.97], [7.22, 7.0, 24.85], [5.08, 10.6, 23.64], [5.06, 3.37, 23.61], [7.06, 4.55, 21.72], [7.21, 9.44, 21.72], [5.2, 6.99, 21.72]], "relaxed_positions_A": [[0.01, 0.0, 7.08], [0.01, 3.49, 8.65], [1.43, 13.98, 8.33], [1.43, 2.08, 8.21], [1.43, 4.9, 8.19], [0.0, 13.99, 9.82], [8.56, 3.5, 10.49], [8.56, 13.99, 11.96], [1.43, 3.5, 12.04], [1.43, 5.49, 11.9], [1.42, 1.5, 11.9], [0.0, 3.5, 13.49], [0.0, 0.0, 13.98], [0.12, 3.5, 15.5], [1.53, 0.01, 15.41], [1.4, 1.99, 15.44], [1.45, 5.0, 15.51], [8.57, 0.08, 16.9], [0.03, 3.43, 17.45], [0.11, 14.08, 18.78], [1.35, 3.46, 19.12], [1.45, 5.43, 18.83], [1.45, 1.38, 19.54], [8.43, 3.72, 20.57], [0.01, 7.0, 7.08], [0.01, 10.49, 8.65], [1.43, 6.99, 8.33], [1.43, 9.08, 8.21], [1.43, 11.9, 8.19], [0.0, 6.99, 9.82], [8.56, 10.5, 10.49], [8.56, 7.0, 11.96], [1.43, 10.5, 12.04], [1.43, 12.49, 11.9], [1.42, 8.5, 11.9], [0.0, 10.5, 13.49], [0.0, 7.0, 13.98], [8.55, 10.51, 15.59], [1.32, 6.99, 15.44], [1.45, 8.99, 15.53], [1.42, 12.04, 15.48], [8.57, 6.96, 17.0], [-0.03, 10.65, 17.63], [0.17, 6.99, 18.96], [1.56, 10.52, 19.11], [1.35, 12.58, 19.32], [1.41, 8.59, 18.79], [8.47, 10.36, 20.3], [2.86, 0.0, 7.08], [2.86, 3.49, 8.65], [4.29, 13.98, 8.33], [4.29, 2.08, 8.21], [4.29, 4.9, 8.19], [2.86, 13.99, 9.82], [2.85, 3.5, 10.49], [2.85, 13.99, 11.96], [4.28, 3.5, 12.04], [4.28, 5.49, 11.9], [4.28, 1.5, 11.9], [2.85, 3.5, 13.49], [2.85, 0.0, 13.98], [2.91, 3.48, 15.56], [4.33, 13.91, 15.5], [4.27, 1.93, 15.49], [4.29, 5.05, 15.54], [2.81, 13.98, 17.0], [2.82, 3.3, 17.58], [2.82, -0.01, 18.93], [4.12, 3.48, 19.12], [4.23, 5.41, 18.8], [4.27, 1.41, 19.37], [2.87, 3.85, 20.66], [2.86, 7.0, 7.08], [2.86, 10.49, 8.65], [4.29, 6.99, 8.33], [4.29, 9.08, 8.21], [4.29, 11.9, 8.19], [2.86, 6.99, 9.82], [2.85, 10.5, 10.49], [2.85, 7.0, 11.96], [4.28, 10.5, 12.04], [4.28, 12.49, 11.9], [4.28, 8.5, 11.9], [2.85, 10.5, 13.49], [2.85, 7.0, 13.98], [2.74, 10.51, 15.54], [4.4, 7.06, 15.46], [4.27, 9.12, 15.5], [4.29, 11.87, 15.47], [2.85, 7.03, 16.83], [2.84, 10.69, 17.56], [2.83, 7.01, 18.77], [4.31, 10.58, 19.1], [4.12, 12.64, 19.7], [4.25, 8.59, 18.86], [2.81, 10.16, 20.64], [5.71, 0.0, 7.08], [5.72, 3.49, 8.65], [7.14, 13.98, 8.33], [7.14, 2.08, 8.21], [7.14, 4.9, 8.19], [5.71, 13.99, 9.82], [5.71, 3.5, 10.49], [5.71, 13.99, 11.96], [7.14, 3.5, 12.04], [7.13, 5.49, 11.9], [7.13, 1.5, 11.9], [5.71, 3.5, 13.49], [5.71, 0.0, 13.98], [5.56, 3.48, 15.58], [7.02, 0.07, 15.44], [7.14, 2.11, 15.48], [7.12, 4.86, 15.52], [5.73, 13.95, 17.07], [5.68, 3.36, 17.61], [5.55, -0.1, 18.95], [7.27, 3.33, 18.96], [7.13, 5.6, 19.23], [7.08, 1.34, 19.23], [5.74, 3.63, 20.3], [5.71, 7.0, 7.08], [5.72, 10.49, 8.65], [7.14, 6.99, 8.33], [7.14, 9.08, 8.21], [7.14, 11.9, 8.19], [5.71, 6.99, 9.82], [5.71, 10.5, 10.49], [5.71, 7.0, 11.96], [7.14, 10.5, 12.04], [7.13, 12.49, 11.9], [7.13, 8.5, 11.9], [5.71, 10.5, 13.49], [5.71, 7.0, 13.98], [5.86, 10.48, 15.5], [7.11, 6.92, 15.51], [7.18, 8.95, 15.51], [7.14, 12.06, 15.51], [5.7, 7.01, 17.03], [5.69, 10.5, 17.46], [5.47, 6.98, 18.99], [6.96, 10.81, 18.98], [7.23, 12.72, 19.32], [7.12, 8.28, 19.29], [5.83, 10.26, 20.51], [2.91, 0.01, 36.22], [0.76, 1.64, 34.92], [0.76, 12.36, 34.93], [2.91, 10.39, 34.29], [2.91, 3.61, 34.29], [5.04, 5.04, 32.86], [5.04, 8.96, 32.87], [5.05, 13.99, 32.65], [2.91, 1.95, 31.8], [2.91, 12.05, 31.79], [2.9, 7.0, 32.04], [5.05, 10.5, 30.58], [5.05, 3.5, 30.58], [2.91, 5.21, 29.56], [2.91, 8.79, 29.56], [2.91, 0.0, 29.46], [0.77, 1.79, 28.33], [0.77, 12.21, 28.33], [0.77, 7.0, 28.43], [2.9, 10.45, 27.21], [2.92, 3.54, 27.21], [5.09, 5.23, 26.07], [5.09, 8.77, 26.07], [5.03, -0.0, 25.94], [2.93, 1.87, 24.96], [2.89, 12.13, 24.96], [2.9, 7.0, 24.9], [0.69, 10.58, 23.64], [0.75, 3.39, 23.71], [2.87, 4.82, 22.38], [2.9, 9.2, 22.36], [0.82, 6.97, 21.73], [7.19, 0.01, 36.22], [5.04, 1.64, 34.92], [5.04, 12.36, 34.93], [7.19, 10.39, 34.29], [7.19, 3.61, 34.29], [0.76, 5.04, 32.86], [0.76, 8.96, 32.87], [0.77, 13.99, 32.65], [7.19, 1.95, 31.8], [7.19, 12.05, 31.79], [7.18, 7.0, 32.04], [0.77, 10.5, 30.58], [0.77, 3.5, 30.58], [7.19, 5.21, 29.56], [7.19, 8.79, 29.56], [7.19, 0.0, 29.46], [5.05, 1.79, 28.33], [5.05, 12.21, 28.33], [5.05, 7.0, 28.43], [7.19, 10.47, 27.24], [7.19, 3.52, 27.24], [0.73, 5.23, 26.07], [0.72, 8.77, 26.06], [0.78, 14.0, 25.94], [7.19, 1.84, 25.02], [7.18, 12.16, 25.02], [7.19, 7.0, 24.98], [5.06, 10.6, 23.69], [5.12, 3.43, 23.64], [6.99, 4.85, 21.36], [7.25, 9.09, 21.29], [4.99, 7.02, 21.79]], "largest_force_eV_per_A": 0.152}, "notes_on_the_results": {"warnings": ["The joined cell has rearranged, moving an atom of Sc in ScTe by 1.3 Å, and another search could end elsewhere.", "Alone, the slab of TaO₂ has rearranged, moving an atom of O by 1.4 Å. Its bare levels are that slab's, and the work is measured against it."]}, "run_times": ["structure search with the learned potential PET-MAD and D3 (208 atoms): 387 s on 16 vCPUs (Intel Xeon).", "r²SCAN+rVV10 relaxation of a slab in our DFT code, 3 runs (64 to 208 atoms): 74 to 2,537 s each on 16 vCPUs (Intel Xeon).", "r²SCAN+rVV10 single point of a slab in our DFT code, 3 runs (64 to 208 atoms): 93 to 530 s each on 16 vCPUs (Intel Xeon)."]}